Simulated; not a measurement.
{"formula": "La2MgRh2", "space_group": "Immm", "property": "Bader charges", "method": {"name": "r²SCAN, with Bader's analysis of the density", "program": "our DFT code", "known_error": "In our tests on over 100 crystals, our DFT code's and VASP's mean charges of an element differed by 0.01 e in the median, and by about 0.3 e at most, in perchlorates, where our DFT code's match a calculation with all the electrons."}, "notes": ["A Bader charge is not an oxidation state: in a salt it's usually smaller, and in an alloy it also counts how the atoms share the space.", "Our own script averages the atoms' charges, and gives any maximum of the density on a bond between two like atoms of a non-metal or metalloid to those atoms.", "Electrons between the atoms, as in an electride, count as an atom's unless the density has a maximum there."], "values": {"mean_charges_e": {"La": 1.25, "Mg": 1.31, "Rh": -1.91}, "mean_basin_volumes_Å3": {"La": 23.5, "Mg": 8.6, "Rh": 30.0}}, "structure": {"cell": {"a": 4.379, "b": 6.111, "c": 8.641}, "sites": [["La", "4i", 0, 0, 0.3017], ["Mg", "2b", 0, 0.5, 0.5], ["Rh", "4g", 0, 0.2596, 0]], "relaxed_in": "r²SCAN", "starting_structure": "a calculated one from the Alexandria database"}, "ground_state": {"method": "r²SCAN", "program": "our DFT code", "energy_above_hull_meV_per_atom": 57, "magnetic_order": "none"}, "run_times": {"this_property": ["Our DFT code, r²SCAN single point with Bader charges (5 atoms, 768 k-points): 19 s on 4 vCPUs (AMD EPYC)."]}}